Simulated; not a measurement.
{"material": "amorphous SiO₂/largely crystalline HfO₂ with an oxide layer of 75% Ge and 25% Y", "family": "dipole layers between amorphous silica and largely crystalline hafnia", "design": {"dopant": "Ge", "codopant": "Y", "share": 25}, "added_cations_1e14_per_cm2": {"Ge": 5.44, "Y": 1.81}, "method": "Learned potentials made this structure. NEP89 quenched the two films, and PET-MAD relaxed them, and then, with every mass set to 25 u, melted the middle of the stack at 5000 K, held it at 3200 K for 4.5 ps, cooled it to 1400 K in 9 ps and then to 100 K, and relaxed it. r²SCAN at 500 eV (PAW, Γ point, dipole correction) then relaxed it for up to 12 steps, towards 0.12 eV/Å. Atoms tagged 0 stayed where the potentials put them, and those tagged 2 moved as one body. The undoped stacks' and crystalline oxides' values were calculated beforehand in the DFT code, with the same PAW files. A threshold shift is the vacuum step of a blank, which is the same stack with a layer of HfO₂, less this stack's.", "check_against_measurements": "This method missed its check: for six elements, differences between mean shifts were 0.32 V off, where 0.25 was allowed and predicting no change gives 0.44. That supports a large change's direction, and not its size. The other quantities are unchecked. No measured shift was compared for Ge. Measured with Y alone, in other stacks: −0.14 V for 0.1 nm of its oxide, and −0.22 V for 0.7 nm (Zheng et al., IEEE Transactions on Electron Devices, 2022).", "limits": "There is no silicon channel, gate metal or fixed charge, and the layer was put at the interface by hand. The potentials have no explicit long-range electrostatics. PET-MAD's energies favour large dipoles more than r²SCAN's do, so it probably exaggerates differences between layers. The slab's free faces can set its gap. The melt's height is fixed by an assumed volume for each oxide, which the added thickness mostly repeats.", "note": "This is one small glass. Its step scatters from glass to glass by 0.6 to 1.2 V, depending on the layer, so only the mean of many is a prediction. A state's shares are as the DFT code divides it among the atoms, and another division would give other shares.", "zero_of_the_shifts": "The blank only adds HfO₂ to HfO₂, which should shift nothing, yet its vacuum step lies 0.26 ± 0.05 V from that of the stack with no layer, for an unknown cause. So the zero of these shifts is unsure by about that much, and those from the blank were mostly more negative than the measured ones. This layer's mean shift is negative from the blank and positive from the stack with no layer, so the calculation doesn't show which way it moves a threshold.", "threshold_shift_of_all_cells_V": {"mean": -0.084, "standard_error": 0.071, "cells": 126, "mean_from_the_stack_with_no_layer": 0.177}, "r2SCAN": {"vacuum_step_hafnia_less_silica_eV": -1.501, "slab_gap_eV": 4.432, "highest_filled_state_shares": {"Si": 0.02, "O": 0.96, "Hf": 0.0, "Ge": 0.01, "Y": 0.0}, "lowest_empty_state_shares": {"Si": 0.02, "O": 0.58, "Hf": 0.23, "Ge": 0.15, "Y": 0.02}, "threshold_shift_V": -0.34, "largest_force_left_eV_per_angstrom": 0.093, "dopants": {"Ge": {"effective_coordination_number": 4.03, "oxygen_bond_angstrom": 1.769, "share_of_its_oxygens_on_Si": 0.22, "share_of_its_oxygens_on_Hf": 0.61}, "Y": {"effective_coordination_number": 4.82, "oxygen_bond_angstrom": 2.232, "share_of_its_oxygens_on_Si": 0.42, "share_of_its_oxygens_on_Hf": 0.33}}, "Si_O_Si_bridges": 44, "oxygens_on_one_Si": 8, "O_O_bonds": 0}, "structure_from_the_learned_potentials": {"cell_angstrom": [10.5, 10.5, 29.0], "elements": "Si O O O O Si Si O O O Si O Si O O Si Si O Si Si O O O O O O O Si O O Si O O O O O O O Si O Si Si O O Si O Si O O O O Si O O O O Si O O O Si O O Si O O Si O O Si Si Si O O O O Hf O O Hf Hf O O O O O Hf O O O O O Hf O O O Hf O O O O O O Hf O O Hf Hf Hf O O O O O Hf O O Hf Hf Hf O O Hf O O Hf O O O O Hf Hf O O Hf O Hf O Hf Hf O Hf Hf O Ge Ge Ge O O O Ge O O O O Ge O O O O Y O Ge O O Y O", "tags": "11111010010010001101010101001101001111001001101010010010000111100101101111211121121112111212112221221111212212122111111222222121212211222212222211111111111111111111111", "positions_angstrom": [[10.136, 2.425, 12.195], [9.048, 8.098, 13.418], [1.958, 8.139, 10.666], [4.304, 7.443, 15.844], [0.24, 3.973, 12.315], [1.683, 9.349, 5.838], [9.285, 6.622, 9.537], [3.358, 4.165, 8.434], [4.925, 0.256, 5.595], [8.935, 7.667, 10.737], [9.61, 0.079, 6.022], [5.833, 0.377, 8.062], [3.805, 0.402, 10.56], [0.012, 7.313, 8.714], [5.95, 8.423, 5.266], [5.747, 9.278, 8.332], [8.226, 2.075, 9.974], [5.702, 3.257, 13.08], [7.364, 8.308, 6.11], [6.558, 4.039, 11.871], [2.105, 6.207, 7.681], [2.967, 4.06, 13.074], [8.967, 1.576, 5.844], [0.866, 1.662, 12.965], [4.511, 8.769, 7.387], [6.221, 9.021, 9.891], [7.072, 8.589, 7.693], [4.584, 9.181, 5.793], [9.736, 2.168, 10.646], [2.565, 0.108, 11.585], [1.116, 0.447, 8.143], [7.443, 5.167, 12.726], [8.209, 4.13, 6.534], [3.106, 8.949, 5.115], [6.656, 7.582, 14.267], [4.289, 7.956, 11.903], [6.991, 9.416, 12.407], [5.205, 0.502, 11.357], [8.014, 2.541, 6.766], [8.266, 6.064, 8.435], [7.638, 8.796, 13.76], [0.682, 6.831, 7.31], [0.907, 7.991, 6.231], [0.133, 9.356, 11.913], [6.547, 10.126, 11.025], [1.533, 2.036, 8.128], [9.889, 7.899, 12.058], [8.243, 2.182, 8.338], [1.744, 5.11, 10.293], [2.145, 10.183, 7.15], [6.48, 2.259, 6.358], [1.411, 9.622, 10.958], [10.131, 0.107, 7.58], [10.202, 5.732, 6.654], [7.671, 0.639, 10.462], [7.892, 6.78, 5.941], [8.597, 5.654, 6.885], [3.987, 2.076, 7.168], [8.492, 9.428, 5.703], [9.707, 5.24, 10.278], [4.477, 4.408, 12.846], [3.741, 6.637, 9.558], [7.349, 3.258, 10.705], [5.31, 1.259, 6.799], [0.48, 10.253, 5.144], [3.556, 1.75, 9.705], [3.064, 2.584, 8.366], [1.002, 10.396, 9.627], [3.838, 9.478, 9.703], [2.675, 5.5, 9.001], [3.576, 7.962, 10.49], [0.464, 5.234, 11.283], [8.883, 7.469, 16.363], [10.049, 2.837, 15.85], [1.959, 9.281, 22.072], [7.158, 5.3, 20.263], [8.952, 1.432, 14.969], [2.325, 9.425, 14.0], [8.957, 9.281, 22.07], [8.96, 1.034, 19.639], [1.784, 6.226, 19.662], [3.709, 8.955, 23.884], [4.906, 10.442, 15.326], [4.592, 2.82, 16.766], [0.117, 5.305, 20.34], [1.954, 1.308, 21.87], [0.17, 3.828, 17.545], [2.044, 3.821, 16.601], [2.935, 6.276, 17.907], [5.458, 4.029, 22.07], [6.966, 4.776, 15.592], [8.959, 4.033, 22.073], [5.435, 6.233, 19.73], [4.87, 5.675, 13.841], [3.708, 1.262, 23.824], [0.207, 6.514, 23.835], [3.71, 10.394, 22.353], [0.363, 0.264, 20.131], [7.208, 6.513, 23.829], [1.959, 4.033, 22.068], [3.053, 9.429, 17.454], [8.849, 2.203, 13.159], [3.642, 0.351, 20.241], [6.804, 3.603, 17.252], [0.211, 3.703, 23.883], [7.199, 0.089, 20.232], [5.458, 7.809, 23.46], [0.207, 10.396, 22.354], [5.527, 1.191, 19.673], [7.207, 3.703, 23.885], [2.384, 1.512, 15.093], [0.207, 8.957, 23.883], [8.956, 1.309, 21.873], [7.103, 2.34, 18.935], [3.537, 4.143, 17.932], [3.676, 5.436, 20.222], [9.404, 10.022, 18.114], [1.106, 9.595, 18.3], [8.895, 5.817, 19.462], [8.957, 7.809, 23.461], [8.959, 6.56, 21.876], [3.709, 6.513, 23.832], [5.457, 2.557, 23.459], [5.456, 1.308, 21.874], [0.208, 1.263, 23.826], [2.206, 1.829, 19.849], [7.206, 8.954, 23.884], [10.388, 0.112, 14.972], [5.456, 6.556, 21.876], [5.311, 0.528, 17.783], [8.958, 2.558, 23.459], [1.957, 7.81, 23.464], [1.982, 1.047, 18.008], [0.83, 8.342, 16.775], [0.208, 5.148, 22.361], [5.459, 9.279, 22.068], [3.709, 5.147, 22.359], [7.209, 1.262, 23.831], [3.601, 0.98, 16.643], [7.208, 5.145, 22.358], [1.957, 6.56, 21.879], [1.958, 2.558, 23.456], [7.209, 10.396, 22.357], [3.708, 3.704, 23.884], [1.417, 0.352, 14.157], [6.385, 0.084, 16.293], [0.044, 6.843, 16.432], [0.37, 5.544, 15.378], [0.358, 6.589, 12.189], [4.971, 7.838, 18.758], [6.598, 5.754, 14.209], [4.028, 2.692, 19.39], [8.547, 4.525, 17.92], [7.298, 1.662, 16.231], [5.507, 4.915, 18.16], [3.813, 7.816, 17.414], [0.186, 5.953, 18.042], [5.147, 4.749, 11.35], [8.253, 7.612, 19.052], [10.028, 2.46, 18.829], [4.26, 8.488, 13.994], [1.793, 3.821, 19.057], [8.413, 8.601, 17.627], [1.436, 8.127, 19.525], [6.862, 9.147, 17.151], [1.449, 3.707, 14.512], [7.67, 10.071, 14.805]]}, "structure_after_r2SCAN": {"cell_angstrom": [10.5, 10.5, 29.0], "elements": "Si O O O O Si Si O O O Si O Si O O Si Si O Si Si O O O O O O O Si O O Si O O O O O O O Si O Si Si O O Si O Si O O O O Si O O O O Si O O O Si O O Si O O Si O O Si Si Si O O O O Hf O O Hf Hf O O O O O Hf O O O O O Hf O O O Hf O O O O O O Hf O O Hf Hf Hf O O O O O Hf O O Hf Hf Hf O O Hf O O Hf O O O O Hf Hf O O Hf O Hf O Hf Hf O Hf Hf O Ge Ge Ge O O O Ge O O O O Ge O O O O Y O Ge O O Y O", "tags": "11111010010010001101010101001101001111001001101010010010000111100101101111211121121112111212112221221111212212122111111222222121212211222212222211111111111111111111111", "positions_angstrom": [[10.12, 2.39, 12.123], [9.056, 8.047, 13.396], [1.984, 8.127, 10.628], [4.314, 7.349, 15.755], [0.223, 3.934, 12.263], [1.683, 9.349, 5.838], [9.288, 6.614, 9.53], [3.358, 4.165, 8.434], [4.925, 0.256, 5.595], [8.938, 7.646, 10.735], [9.61, 0.079, 6.022], [5.833, 0.377, 8.062], [3.823, 0.394, 10.544], [0.012, 7.313, 8.714], [5.95, 8.423, 5.266], [5.747, 9.278, 8.332], [8.22, 2.034, 9.951], [5.675, 3.183, 13.011], [7.364, 8.308, 6.11], [6.527, 3.983, 11.814], [2.105, 6.207, 7.681], [2.939, 3.98, 13.005], [8.967, 1.576, 5.844], [0.844, 1.597, 12.854], [4.511, 8.769, 7.387], [6.22, 8.992, 9.88], [7.072, 8.589, 7.693], [4.584, 9.181, 5.793], [9.739, 2.149, 10.577], [2.592, 0.076, 11.573], [1.116, 0.447, 8.143], [7.419, 5.1, 12.662], [8.209, 4.13, 6.534], [3.106, 8.949, 5.115], [6.632, 7.505, 14.177], [4.334, 7.943, 11.841], [7.012, 9.374, 12.369], [5.231, 0.488, 11.325], [8.014, 2.541, 6.766], [8.266, 6.064, 8.435], [7.627, 8.714, 13.709], [0.682, 6.831, 7.31], [0.907, 7.991, 6.231], [0.155, 9.323, 11.894], [6.562, 10.096, 11.004], [1.533, 2.036, 8.128], [9.904, 7.87, 12.042], [8.243, 2.182, 8.338], [1.754, 5.099, 10.289], [2.145, 10.183, 7.15], [6.48, 2.259, 6.358], [1.432, 9.602, 10.938], [10.131, 0.107, 7.58], [10.202, 5.732, 6.654], [7.703, 0.588, 10.441], [7.892, 6.78, 5.941], [8.597, 5.654, 6.885], [3.987, 2.076, 7.168], [8.492, 9.428, 5.703], [9.715, 5.224, 10.249], [4.449, 4.328, 12.785], [3.759, 6.627, 9.53], [7.326, 3.203, 10.663], [5.31, 1.259, 6.799], [0.48, 10.253, 5.144], [3.557, 1.749, 9.706], [3.064, 2.584, 8.366], [1.007, 10.394, 9.626], [3.852, 9.48, 9.671], [2.675, 5.5, 9.001], [3.601, 7.957, 10.445], [0.463, 5.209, 11.259], [8.8, 7.331, 16.228], [9.998, 2.738, 15.761], [1.876, 9.131, 21.913], [7.088, 5.188, 20.114], [8.897, 1.358, 14.87], [2.266, 9.343, 13.924], [8.875, 9.131, 21.912], [8.878, 0.878, 19.497], [1.71, 6.097, 19.508], [3.627, 8.805, 23.726], [4.861, 10.344, 15.189], [4.516, 2.707, 16.635], [0.042, 5.167, 20.18], [1.872, 1.159, 21.712], [0.098, 3.687, 17.474], [1.964, 3.749, 16.496], [2.886, 6.17, 17.771], [5.376, 3.88, 21.912], [6.947, 4.698, 15.508], [8.876, 3.883, 21.915], [5.357, 6.105, 19.588], [4.844, 5.586, 13.789], [3.625, 1.112, 23.666], [0.125, 6.364, 23.677], [3.627, 10.244, 22.195], [0.277, 0.092, 19.988], [7.126, 6.363, 23.671], [1.877, 3.883, 21.91], [2.987, 9.305, 17.327], [8.829, 2.162, 13.078], [3.556, 0.207, 20.081], [6.752, 3.491, 17.141], [0.128, 3.553, 23.725], [7.116, -0.057, 20.081], [5.375, 7.659, 23.302], [0.125, 10.246, 22.196], [5.451, 1.054, 19.531], [7.124, 3.553, 23.727], [2.328, 1.422, 14.982], [0.125, 8.807, 23.725], [8.873, 1.159, 21.715], [7.026, 2.211, 18.815], [3.477, 4.02, 17.807], [3.604, 5.291, 20.069], [9.33, 9.917, 17.938], [1.038, 9.472, 18.154], [8.826, 5.72, 19.335], [8.875, 7.659, 23.303], [8.877, 6.41, 21.718], [3.627, 6.363, 23.674], [5.375, 2.408, 23.301], [5.373, 1.158, 21.716], [0.125, 1.113, 23.668], [2.124, 1.7, 19.7], [7.124, 8.804, 23.726], [10.323, 0.037, 14.84], [5.373, 6.406, 21.718], [5.249, 0.419, 17.637], [8.876, 2.408, 23.301], [1.875, 7.66, 23.306], [1.904, 0.932, 17.859], [0.743, 8.234, 16.634], [0.126, 4.998, 22.203], [5.377, 9.13, 21.91], [3.627, 4.997, 22.201], [7.126, 1.112, 23.673], [3.54, 0.868, 16.513], [7.126, 4.995, 22.2], [1.874, 6.41, 21.721], [1.876, 2.408, 23.298], [7.127, 10.246, 22.199], [3.626, 3.554, 23.726], [1.358, 0.275, 14.04], [6.337, -0.019, 16.166], [-0.023, 6.729, 16.27], [0.342, 5.503, 15.151], [0.381, 6.566, 12.162], [4.903, 7.74, 18.674], [6.575, 5.688, 14.14], [3.952, 2.548, 19.248], [8.502, 4.377, 17.824], [7.231, 1.578, 16.119], [5.44, 4.797, 18.022], [3.775, 7.708, 17.309], [0.124, 5.83, 17.877], [5.117, 4.69, 11.295], [8.222, 7.518, 18.911], [9.991, 2.309, 18.758], [4.202, 8.411, 13.926], [1.731, 3.7, 18.94], [8.342, 8.489, 17.469], [1.37, 7.992, 19.365], [6.776, 9.035, 17.041], [1.397, 3.636, 14.425], [7.64, 9.984, 14.76]]}, "run_times": ["melt and quench of 2 cells with the learned potential PET-MAD, 64 runs (167 atoms): 2,322 to 6,673 s each on 4 vCPUs (AMD EPYC, Intel Xeon).", "r²SCAN relaxation, 127 runs (167 atoms): 107 to 737 s each on 16 vCPUs (AMD EPYC, Intel Xeon).", "HSE06 single point, 4 runs (167 atoms): 471 to 529 s each on 16 vCPUs (AMD EPYC)."]}